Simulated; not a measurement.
{"formula": "Ca2Mg6Sn3", "space_group": "P-62m", "property": "electric field gradients and quadrupole couplings", "method": {"name": "r²SCAN", "program": "dft", "known_error": "In our tests on 74 crystals, 83 quadrupole couplings of various elements lay typically 10% from the measured ones, and within 25% four times in five, though small ones can be far off."}, "notes": ["The gradients are for atoms at rest. Vzz is the tensor's principal value of largest size. A coupling is the size of eQVzz/h, for the isotope's tabulated quadrupole moment Q (Stone, IAEA, INDC(NDS)-0833, 2021). A site's number counts its element's sites in the structure's order.", "Spin–orbit coupling is left out, which can move the gradients at and beside Sn. In our tests it moved some heavy elements' by next to nothing, and Bi's in Bi₂Se₃ by over half."], "caution": "Some of these results are doubtful; see the notes after them.", "values": {"sites": {"Ca": {"Vzz_1e21_V_per_m2": -0.31, "asymmetry": 0.0, "isotope": "43Ca", "quadrupole_coupling_size_MHz": 0.31, "highest_NQR_line_MHz": 0.066}, "Mg1": {"Vzz_1e21_V_per_m2": 0.84, "asymmetry": 0.01, "Vzz_axis": "at right angles to c", "isotope": "25Mg", "quadrupole_coupling_size_MHz": 4.03, "highest_NQR_line_MHz": 1.21}, "Mg2": {"Vzz_1e21_V_per_m2": -0.96, "asymmetry": 0.53, "Vzz_axis": "at right angles to c", "isotope": "25Mg", "quadrupole_coupling_size_MHz": 4.61, "highest_NQR_line_MHz": 1.32}, "Sn": {"Vzz_1e21_V_per_m2": 6.35, "asymmetry": 0.59}}}, "structure": {"cell": {"a": 8.549, "c": 4.677}, "sites": [["Ca", "2c", "1/3", "2/3", 0], ["Mg", "3f", 0.2009, 0, 0], ["Mg", "3g", 0.7151, 0, 0.5], ["Sn", "3g", 0.3837, 0, 0.5]], "relaxed_in": "r²SCAN", "starting_structure": "a calculated one from the Alexandria database"}, "ground_state": {"method": "r²SCAN", "program": "dft", "energy_above_hull_meV_per_atom": 108, "magnetic_order": "none"}, "notes_on_the_results": {"notes": ["At Ca and Sn, a coarser mesh of k-points may change the gradient by up to a quarter, or by 0.04 × 10²¹ V/m² where it is small."]}, "run_times": {"this_property": ["r²SCAN single point with electric field gradients (11 atoms, 896 k-points): 28 s on 16 vCPUs (Intel Xeon).", "r²SCAN single point with electric field gradients (11 atoms, 396 k-points): 44 s on 4 vCPUs (Intel Xeon).", "Together these used 10 vCPU-minutes."]}}